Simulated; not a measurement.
{"step": "Al(Me-amd)I* → Al(Me-amd)* + I*", "abbreviations": {"Me-amd": "N,N'-dimethylacetamidinate, C4H9N2"}, "face": "RhAl(110)", "about": "Part of a network of reactions for the thermal atomic layer deposition of RhAl on itself. The slab was cut from the crystal at rev-vdW-DF2's lattice (a = 2.990 Å), and is 6.4 Å thick, with its lowest 50% of atoms held and Al and Rh outermost. In rev-vdW-DF2 it had the lowest surface energy of 8 endings of 5 low-index faces that aren't polar, each in its smallest cell, at chemical potentials midway between those of the film's equilibria with its two neighbouring solids. In rev-vdW-DF2's tests of this slab with Cl, CO and an adatom, a finer k-mesh than the energies' moved an energy of adsorption by up to 0.04 eV (2.3%), a wider cell (where the site was the same) by 0.009 eV (0.5%), and more held layers by 0.06 eV (3.7%), where the percentages are of those energies' mean size.", "method": "Plane-wave PAW DFT in our DFT code. rev-vdW-DF2 made the structures and vibrations, from starts that learned potentials proposed, and r²SCAN+rVV10, optB88-vdW and RPBE are single points on those structures. optB88-vdW is close kin to rev-vdW-DF2, so their agreement shows little, and RPBE has no dispersion, so it binds large fragments too weakly. A star marks what is adsorbed. Each fragment is alone in its cell on a clean face, where a film that grows is crowded and rough. Energies are electronic, with no zero-point energy unless they say so. The slab is Al32Rh32, with its lowest 32 atoms held, in a cell of 1.01 nm² by 25 Å, with a dipole correction. Its k-mesh is 2×2 shifted for structures and 3×3 for energies, which are extrapolated from a Gaussian smearing of 0.2 eV. Each energy had a search for lower electronic states. rev-vdW-DF2's also tested for a magnet, and the other methods have spin only where it found one. Wavenumbers are with the slab held still, so by the reduced mass the stretch of a bond to one of its atoms is too low, by up to about half where that atom is much the lighter. Reactants and products are each at their lowest found, and apart, from runs that aren't among those timed here. Atoms count as bonded within 1.22 times the sum of their covalent radii plus 0.1 Å, and hollows of different stacking aren't told apart.", "search": "The learned potential PET-MAD began 18 scans and 40 guesses with the bonds half made, and refined the lowest, which it also tried at 24 other places. Another learned potential climbed from 32 copies of the lowest tops. DFT tried 2 of the lowest paths, and a lower one may exist. Moves between sites and conformers are taken to be faster than the step. One calculator jumped between all these structures, which is the likely cause of any warning on its trajectory's energy.", "known_errors": ["Against 15 barriers of small molecules on Ru, Rh, Ir and NiAl, derived from measurements (three are those of functionals that match molecular beams, one of them RPBE), the mean absolute error was 0.41 eV (46% of the mean size) in rev-vdW-DF2, 0.50 (55%) in r²SCAN+rVV10, 0.35 (39%) in optB88-vdW and 0.16 (18%) in RPBE. On average rev-vdW-DF2 put the 7 from the gas 0.56 eV (77%) too low, the 5 splittings on the surface 0.29 eV (31%) too low and the 3 recombinations 0.28 eV (22%) too high. In rev-vdW-DF2, 29 differences between them of over 0.2 eV (0.87 on average) were 58% off, and 86% had the right sign. So rev-vdW-DF2 missed our pass mark (0.2 eV and 25%, with differences under 50% off and 85% right in sign). RPBE met it. Trends between faces are barely tested. No measured case had a halogen, a precursor or a large ligand, or was on Mo or a silicide.", "In all 26 whole reactions that were checked against tabulated enthalpies (of metal halides, carbonyls and RuO₄), all four methods put the way from the gaseous precursor to the film too far uphill, by a mean 1.6 to 1.9 eV a molecule (47% to 57% of the mean size). Their spread doesn't show this error, and how it's shared among the steps is unknown.", "A random 162 steps were searched again on PET-MAD alone, about three times as hard and from another seed. In rev-vdW-DF2 its top was over 0.1 eV lower (about 14% of a typical barrier) in 24, and that much higher in 11. Only 10 of the lower ones were converged saddles that lead to the products, and those were at most 0.5 eV lower.", "As a test of the program alone, VASP made r²SCAN+rVV10 single points on the same structures for 1099 steps of smaller fragments without spin. Its barriers differed from our DFT code's by a mean 0.004 eV (0.6% of their mean size), and by at most 0.03."], "outcome": "The top is a saddle that was converged on DFT's forces, with a negative curvature along its mode. DFT relaxations from its two sides gave the structures before and after it. Those could stop at 0.05 eV/Å, so either may be a shelf and no true minimum.", "top_above_the_reactants_eV": {"rev-vdW-DF2": 0.01, "r²SCAN+rVV10": 0.0, "optB88-vdW": 0.03, "RPBE": 0.02, "range": "0.03 eV, of values near zero (0.03 eV without RPBE)"}, "reaction_energy_eV": {"rev-vdW-DF2": -0.38, "r²SCAN+rVV10": -0.44, "optB88-vdW": -0.31, "RPBE": -0.42, "range": "0.13 eV, 34% of their mean size (0.13 eV without RPBE)", "signs": "agree"}, "rates": {"about": "By transition-state theory, at kT/h over the highest in free energy of the top and the two sides, with no tunnelling, diffusion or count of equivalent paths. Where two fragments meet, a constant is per site, and is to be multiplied by both coverages. The adsorbate's atoms vibrate harmonically on a rigid slab, with imaginary modes and those under 50 cm⁻¹ raised to that, which understates the entropy of what is loosely bound.", "°C": [200, 300, 400], "forward": {"rev-vdW-DF2_zero_point_change_to_the_top_eV": -0.01, "rev-vdW-DF2_prefactor_over_the_top_at_300_°C_per_s": "2.5e+12", "log10_rate_constant_per_s": {"rev-vdW-DF2": [12.3, 12.3, 12.4], "r²SCAN+rVV10": [12.4, 12.4, 12.4], "optB88-vdW": [12.1, 12.2, 12.2], "RPBE": [12.2, 12.3, 12.3], "range": [0.3, 0.2, 0.2], "range_without_RPBE": [0.3, 0.2, 0.2]}}, "backward": {"rev-vdW-DF2_zero_point_change_to_the_top_eV": 0.0, "rev-vdW-DF2_prefactor_over_the_top_at_300_°C_per_s": "2.4e+12", "log10_rate_constant_per_s": {"rev-vdW-DF2": [8.2, 8.9, 9.4], "r²SCAN+rVV10": [7.7, 8.5, 9.1], "optB88-vdW": [8.8, 9.4, 9.9], "RPBE": [7.7, 8.5, 9.1], "range": [1.1, 0.9, 0.8], "range_without_RPBE": [1.1, 0.9, 0.8]}}}, "in_rev-vdW-DF2": {"apart": {"Al(Me-amd)I*": "Al to 2 Al and 1 Rh; I to 1 Rh", "Al(Me-amd)*": "Al to 2 Al and 2 Rh", "I*": "I to 1 Al and 2 Rh"}, "along_the_path": {"before": {"eV_against_the_top_on_the_structures_mesh": -0.02, "parting_Al1–I17_Å": 2.87, "bonded": "Al to 2 Al and 1 Rh; I to 1 Rh"}, "top": {"eV_against_the_top_on_the_structures_mesh": 0.0, "parting_Al1–I17_Å": 3.03, "bonded": "Al to 1 Al and 1 Rh; I to 1 Al and 1 Rh"}, "after": {"eV_against_the_top_on_the_structures_mesh": -0.21, "parting_Al1–I17_Å": 3.73, "bonded": "Al to 2 Al and 2 Rh; I to 1 Al and 2 Rh"}}, "at_the_top": {"bonds_to_the_slab_Å": {"Al1–Rh(s)": [2.37], "Al1–Al(s)": [2.91], "I17–Rh(s)": [2.79], "I17–Al(s)": [3.03]}, "own_bonds_Å": {"Al1–N6": 1.92, "C2–N6": 1.44, "Al1–C7": 2.34, "N6–C7": 1.34, "C7–C8": 1.49, "Al1–N12": 1.92, "C7–N12": 1.34, "N12–C13": 1.45, "Al1–I17": 3.03}, "bader_charge_e": 0.68, "bader_charges_e": {"Al1": 2.01, "C2": 0.37, "N6": -1.37, "C7": 0.98, "C8": 0.02, "N12": -1.38, "C13": 0.36, "I17": -0.48}, "work_function_eV": {"clean": 5.05, "with_it": 3.54}, "d_band_centre_of_the_bonded_atoms_when_clean_eV": -1.61, "largest_move_of_a_slab_atom_Å": 0.14, "wavenumbers_cm-1": "20i 12i 21 31 43 56 58 82 93 96 109 134 162 195 209 253 275 320 509 555 585 588 798 931 1009 1064 1086 1106 1126 1137 1254 1348 1382 1401 1416 1426 1441 1441 1442 1448 1498 1509 2895 2899 2946 2948 2955 2987 2991 3016 3057", "structure_Å": "Al1 0.00 0.00 2.08; C2 -2.10 -1.44 3.99; H3 -3.05 -0.90 4.16; H4 -1.86 -2.01 4.90; H5 -2.27 -2.15 3.17; N6 -1.03 -0.55 3.61; C7 -0.69 0.58 4.23; C8 -1.32 1.05 5.51; H9 -1.44 0.22 6.21; H10 -2.32 1.46 5.30; H11 -0.72 1.84 5.98; N12 0.23 1.25 3.52; C13 0.82 2.51 3.88; H14 1.41 2.87 3.03; H15 0.07 3.29 4.11; H16 1.50 2.42 4.75; I17 2.51 -1.65 2.46; Al(s) 1.87 -0.24 -0.14; Rh(s) -0.71 -0.25 -0.17; Rh(s) 2.77 -2.69 -0.12"}}, "doubts": ["Some of these results are doubtful; see the notes after them."], "notes_on_the_results": {"doubts": ["Al(Me-amd)I* has a pose 0.26 eV lower in rev-vdW-DF2 that counts as broken, though its Al–I distance is only 3.49 Å, so its energy depends on where a bond is taken to end."]}, "run_times": ["a search for a fragment's poses with the learned potential PET-MAD (81 atoms): 584 s on 16 vCPUs (AMD EPYC).", "a search for a step's saddles with the learned potential PET-MAD (81 atoms): 945 s on 16 vCPUs (AMD EPYC).", "rev-vdW-DF2 search for a saddle and its ends in our DFT code, with the learned potential PET-MAD choosing the steps, 4 runs (81 atoms): 219 to 509 s each on 16 vCPUs (AMD EPYC).", "rev-vdW-DF2 relaxation of a slab in our DFT code (64 atoms): 21 s on 16 vCPUs (AMD EPYC).", "rev-vdW-DF2 single point on a slab in our DFT code, with a search for lower electronic states, 3 runs (64 to 81 atoms): 12 to 319 s each on 16 vCPUs (AMD EPYC, Intel Xeon).", "r²SCAN+rVV10 single point on a slab in our DFT code, with a search for lower electronic states, 2 runs (64 to 81 atoms): 72 to 166 s each on 16 vCPUs (AMD EPYC, Intel Xeon).", "optB88-vdW single point on a slab in our DFT code, with a search for lower electronic states, 2 runs (64 to 81 atoms): 21 to 63 s each on 16 vCPUs (AMD EPYC).", "RPBE single point on a slab in our DFT code, with a search for lower electronic states, 2 runs (64 to 81 atoms): 18 to 28 s each on 16 vCPUs (AMD EPYC).", "searches for saddles and their ends with a learned potential, and not DFT (81 atoms): 29 s on one shared H100.", "rev-vdW-DF2 force constants of an adsorbate by finite differences in our DFT code, 3 runs (81 atoms): 414 to 600 s each on 16 vCPUs (AMD EPYC, Intel Xeon)."]}